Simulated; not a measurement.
{"formula": "W5CrIr6", "space_group": "Immm", "property": "altermagnetism and spin splitting", "method": {"name": "r²SCAN", "program": "dft", "known_error": "Its classing of a given order agreed with a second analysis for all 137 antiferromagnets in our tests, so it is as sure as the calculated order and structure."}, "notes": ["The values leave out spin–orbit coupling.", "The remaining notes are on the crystal's structure and ground state.", "r²SCAN puts the magnetic metals Cr, Fe and Co too low in energy beside many of their compounds, so one that has been made can seem unstable, most of all where that element is among its competing phases.", "r²SCAN can give a metal moments that are too large, or that the real one lacks, and can choose the wrong order."], "structure": {"cell": {"a": 3.898, "b": 7.741, "c": 11.661}, "sites": [["W", "2a", 0, 0, 0], ["W", "4i", 0, 0, 0.3336], ["W", "4j", 0.5, 0, 0.1674], ["Cr", "2d", 0.5, 0, 0.5], ["Ir", "4h", 0, 0.2474, 0.5], ["Ir", "8l", 0, 0.2512, 0.1661]], "relaxed_in": "r²SCAN", "starting_structure": "a calculated one from the Alexandria database"}, "values": {"is_altermagnet": false, "largest_spin_moment_within_a_sphere_μB": 2.07}, "ground_state": {"method": "r²SCAN", "program": "dft", "energy_above_hull_meV_per_atom": 32, "magnetic_order": "antiferromagnetic"}, "notes_on_the_results": {"notes": ["In the calculated order, spins are parallel out to 3.90 Å, and opposed in half of the Cr–Cr pairs at 7.26 Å and in all at 7.74 Å. The real crystal's pattern can be another.", "It isn't an altermagnet, since a translation takes one spin's atoms to the other's, which makes the two spins' bands the same at every k-point. None of the orders that were searched is one."]}}